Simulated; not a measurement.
{"formula": "Rb2ZnCl2F2", "space_group": "I4/mmm", "property": "refractive index and optical absorption", "method": {"name": "r²SCAN by independent particles, moved to HSE06's gap, without excitons, local fields, phonons or spin–orbit coupling", "program": "dft", "known_error": "In our tests on 54 crystals with direct gaps over 1.2 eV, it missed the refractive index measured below the gap by 3% on average, while Abbe numbers were about a quarter too high, and absorption near the edge was often only half the measured."}, "notes": ["The onsets rest on HSE06's gap, which is too narrow in such halides, and leave out excitons, which lower a real edge and so take back part of that error. In our tests on five, that gap lay from 1.5 eV under the measured edge of absorption to 0.3 above it.", "The remaining notes are on the crystal's structure and ground state.", "The gap of a halide in r²SCAN is typically 25 to 35% too narrow, by our tests."], "values": {"refractive_index_at_long_wavelengths": 1.61, "electronic_permittivity": 2.58, "refractive_index_at_589_nm": 1.62, "refractive_index_at_589_nm_by_polarisation": {"across c": 1.6, "along c": 1.66}, "birefringence_at_long_wavelengths": 0.052, "birefringence_at_589_nm": 0.056, "abbe_number": 57, "onset_of_direct_absorption_at_1_per_μm_eV": 6.08, "onset_above_band_gap_eV": 0.18, "onset_of_direct_absorption_at_10_per_μm_eV": 6.95, "direct_absorption_at_589_nm_per_μm": 0, "efficiency_of_an_ideal_solar_cell_0.5_μm_thick_by_direct_absorption_percent": 0.0}, "structure": {"cell": {"a": 4.458, "c": 15.236}, "sites": [["Rb", "4e", 0, 0, 0.3767], ["Zn", "2a", 0, 0, 0], ["Cl", "4e", 0, 0, 0.1531], ["F", "4c", 0, 0.5, 0]], "relaxed_in": "r²SCAN", "starting_structure": "a calculated one from the Alexandria database"}, "ground_state": {"method": "r²SCAN", "program": "dft", "energy_above_hull_meV_per_atom": 50, "magnetic_order": "none"}, "notes_on_the_results": {"notes": ["Every transition is moved up by 0.94 eV, which makes the least direct gap 6.01 eV, as in HSE06. The band gap in HSE06 is 5.90 eV, and without phonons nothing is absorbed between the two.", "The transition across r²SCAN's least direct gap, at Γ, is allowed: its Kane energy 2|p|²/m is 1.62 eV, as a mean over polarisations (2.4 across c and 0.00 along c). That is summed over the 2 transitions within about 0.03 eV of the lowest.", "Some polarisation reaches 1 per μm at 6.05 eV, and at 6.38 eV all of them do, a spread of 0.34 eV. By axis, it is first reached at 6.05 eV across c and 6.38 eV along c.", "Up to 13 eV, the mean ε₂, smoothed by 0.1 eV, has peaks of 3.5 at 9.6 eV and 3.5 at 12.0 eV."]}, "run_times": {"this_property": ["HSE06 single point with band energies (7 atoms, 75 k-points, bands at 4 k-points): 17 s on 16 vCPUs (Intel Xeon).", "r²SCAN single point with independent-particle optics (7 atoms, 147 k-points, 59 bands, k·p interpolation between the k-points): 29 s on 4 vCPUs (Intel Xeon).", "r²SCAN single point with independent-particle optics (7 atoms, 147 k-points, 1 k-point for the optics, 18 empty bands): 9 s on 4 vCPUs (Intel Xeon).", "Together these used 7.1 vCPU-minutes."]}}